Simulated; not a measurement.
{"formula": "Ba2CuO2Se", "space_group": "P4/mmm", "property": "band gap", "method": {"name": "HSE06, without phonons or spin–orbit coupling", "program": "dft", "known_error": "In our tests on nine magnetic oxides of copper, HSE06's gap was always wider than the measured one, by 1.4 eV on average."}, "notes": ["Whether the gap is direct is judged in the zone of the magnetic cell, which is twice as large as the crystal's primitive cell and folds its bands.", "The remaining notes are on the crystal's structure and ground state.", "r²SCAN binds monovalent Cu in oxides too weakly against divalent Cu and the metal, by about 0.1 eV for each Cu atom in our test against measurement. So it makes Cu₂O unstable against CuO and Cu, though the real one is stable.", "Without a U, r²SCAN can turn an insulating oxide or halide with moments into a metal."], "caution": "The crystal's structure or ground state is in some doubt; see the notes after the results.", "structure": {"cell": {"a": 4.022, "c": 7.464}, "sites": [["Ba", "2g", 0, 0, 0.2479], ["Cu", "1c", 0.5, 0.5, 0], ["O", "2f", 0, 0.5, 0], ["Se", "1d", 0.5, 0.5, 0.5]], "relaxed_in": "r²SCAN", "starting_structure": "a calculated one from the Materials Project"}, "values": {"band_gap_eV": 1.26, "gap_type": "indirect", "least_direct_gap_eV": 1.44, "sizes_of_the_largest_moments_within_atomic_spheres_μB": {"Cu": 0.66}}, "ground_state": {"method": "r²SCAN", "program": "dft", "energy_above_hull_meV_per_atom": 18, "band_gap_eV": 0.0, "magnetic_order": "antiferromagnetic"}, "notes_on_the_results": {"notes": ["The structure was relaxed as a metal's, since r²SCAN leaves it no gap.", "The remaining notes are on the crystal's structure and ground state.", "Only some starts reach its moments, and DFT often gives such a metal moments that the real one lacks, so this one's may not be real."]}, "run_times": {"this_property": ["HSE06 single point with band energies, 2 runs (12 atoms, 64 k-points, spin-polarised): 24 s (bands at 2 k-points) and 33 s (bands at 3 k-points) on 16 vCPUs (AMD EPYC)."]}}